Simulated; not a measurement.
{"formula": "Na3UF8", "space_group": "I4/mmm", "property": "orbital make-up of the electronic states", "method": {"name": "r²SCAN+U (U = 1 eV on uranium), with Löwdin's projections of the states", "program": "dft", "known_error": "We haven't tested it with a U on an f shell, and without a U another choice of orbitals often changes a share by 10 to 60% of itself, and typically moves a centre by 0.1 eV, or by 0.3 for an early metal's d and 0.7 for a metal's p."}, "notes": ["The DFT code projects the states on free atoms' orbitals, made orthogonal by Löwdin's method, and our own script averages over energy, so counts and shares are approximate.", "A shell's centre is the mean energy of the middle 80% of its filled states, over all its element's atoms, and its marks are the means around their 10% and 90% points. Its count includes its share of the bonds, so a formally empty shell has one too.", "What a shell has below the lowest energy that is counted, as in the 2s bands of N, O and F, is left out, so its count can be short.", "Energies are from the valence-band top, and states are counted down to −12 eV. A shell may have gaps between its marks, so its centre is a mean and needn't be a level. Weight in a distant band can pull a mark far out, and the centre too.", "The U lowers the filled states of the shell that it acts on and raises the empty ones, so these figures depend on its size.", "In reality the 5f states of U are much changed by spin–orbit coupling and by correlation, which are left out, so their figures are only a rough guide.", "The shares of the highest filled and the lowest empty state are means over any states that are degenerate with them. Those within 0.3 eV can differ, since a flatter band nearby can outweigh that state.", "The rest of the states lies in shells that aren't named, such as most elements' outer s, or in no orbital, as between the atoms. Most metals' empty p shells aren't projected on, so their neighbours' counts and shares take in part of that weight.", "The d shell of U is wide enough to take in part of the neighbours' states, so its weight in the filled states can be too high.", "The remaining notes are on the crystal's structure and ground state.", "The ground state's moments on uranium are the spins alone, without the orbital moments that spin–orbit coupling brings. The real moments on uranium, and their order, may be quite different, or they may vanish.", "In our tests on UO₂, CeO₂ and CeF₃, the gap in r²SCAN+U was about 1 to 3 eV too narrow (against the measured gaps in Chen and Kaltsoyannis, J. Phys. Chem. C 126, 11426, 2022; Lukens et al., Chemical Science, 2023; and Itoh et al., Journal of Luminescence, 2009).", "With spin–orbit coupling a gap in r²SCAN+U is usually too narrow, so it needn't be nearer the real one than the gap without.", "r²SCAN+U can choose the wrong magnetic order, or give one to a crystal that really has none."], "caution": "The crystal's structure or ground state is in some doubt; see the notes after the results.", "values": {"filled_shells": {"U 6d": {"electrons_per_atom": 1.3, "centre_eV": -4.78, "lower_mark_eV": -5.1, "upper_mark_eV": -4.3}, "U 5f": {"electrons_per_atom": 2.3, "centre_eV": -2.33, "lower_mark_eV": -4.3, "upper_mark_eV": 0.0}, "F 2p": {"electrons_per_atom": 5.5, "centre_eV": -3.46, "lower_mark_eV": -4.8, "upper_mark_eV": -2.3}}, "shares_within_0.3_eV_of_the_valence_band_top_percent": {"U 5f": 84, "F 2p": 14, "the rest": 2}, "shares_within_0.3_eV_of_the_conduction_band_bottom_percent": {"U 5f": 89, "F 2p": 9, "the rest": 2}, "shares_of_the_highest_filled_state_percent": {"U 5f": 83, "F 2p": 16, "the rest": 1}, "shares_of_the_lowest_empty_state_percent": {"U 5f": 89, "F 2p": 9, "the rest": 2}, "other_spins_edge_below_the_valence_band_top_eV": 1.99, "other_spins_edge_above_the_conduction_band_bottom_eV": 0.72, "top_and_bottom_have_opposite_spins": false}, "structure": {"cell": {"a": 5.405, "c": 10.796}, "sites": [["Na", "2a", 0, 0, 0], ["Na", "4d", 0, 0.5, 0.25], ["U", "2b", 0, 0, 0.5], ["F", "16m", 0.2343, 0.2343, 0.3825]], "relaxed_in": "r²SCAN+U (U = 1 eV on uranium)", "starting_structure": "a calculated one from the Materials Project"}, "ground_state": {"method": "r²SCAN+U", "program": "dft", "energy_above_hull_meV_per_atom": 0, "magnetic_order": "ferromagnetic", "kind_of_order_is_decided_in_this_method": false}, "notes_on_the_results": {"notes": ["The remaining notes are on the crystal's structure and ground state.", "The magnetic order is undecided, since the lowest states are too close to rank with confidence.", "The gap depends on the order: in r²SCAN+U and on the same k-points, another state, with opposed spins and no net moment, has a gap that is 0.09 eV wider.", "The electrons with a U may settle in several states, and this is the lowest that a search found in this cell."]}, "run_times": {"this_property": ["r²SCAN+U single point with density of states (12 atoms, 5×5×5 k-mesh, 12×12×12 k-mesh for the density of states, spin-polarised): 22 s on 16 vCPUs (AMD EPYC)."]}}